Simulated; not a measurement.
{"formula": "B6P", "space_group": "R-3m", "property": "sound speeds, the Debye temperature, and rough estimates of the thermal conductivity", "method": {"name": "Christoffel's equation for sound, starting from the crystal as relaxed in rVV10", "program": "VASP 6.6.1", "run_in": "rVV10", "by_quantity": ["Debye temperature, longitudinal speed of sound, transverse speed of sound: rVV10, from the elastic constants"], "in_general": "The elastic constants, from strained cells in the ground state's own method, give the speeds and the Debye temperature. Cahill's model gives the conductivity of a glass, and Slack's formula a rough one for the crystal, with no scattering calculated and the anharmonicity guessed from Poisson's ratio. In our test on 51 measured crystals, with r²SCAN's elastic constants, Slack's was typically off by a factor of 2.6, either way. The ground state's own program gives the stresses. Our own scripts fit the elastic constants to them, and apply the published formulas."}, "structure": {"cell": {"a": 6, "c": 11.86}, "sites": [["B", "18h", 0.1046, 0.8954, 0.3826], ["B", "18h", 0.1552, 0.8448, 0.5284], ["P", "6c", 0, 0, 0.0954]], "relaxed_in": "rVV10", "starting_structure": "a calculated one from the Materials Project"}, "values": {"longitudinal_sound_speed_of_a_polycrystal_in_km/s": 13.29, "shear_sound_speed_of_a_polycrystal_in_km/s": 8.65, "Debye_mean_of_the_sound_speeds_in_km/s": 9.48, "highest_sound_speed_in_any_direction_in_km/s": 13.6, "lowest_sound_speed_in_any_direction_in_km/s": 8.44, "acoustic_impedance_of_a_polycrystal_in_MRayl": 34.3, "Debye_temperature_from_the_elastic_constants_in_K": 1367, "least_lattice_thermal_conductivity_at_300_K_by_Cahill's_model_in_W/(m_K)": 1.8, "lattice_thermal_conductivity_at_300_K_by_Slack's_formula_in_W/(m_K)": 124.9}, "notes_on_the_results": {"notes": ["Sound, from the elastic constants by VASP's rVV10: in a polycrystal 13.29 km/s lengthwise and 8.65 in shear, from a bulk modulus of 198 GPa, a shear modulus of 193 GPa and a density of 2.58 g/cm³. Its acoustic impedance is 34.3 MRayl.", "The three waves' speeds in km/s are 13.51, 8.89 and 8.53 along a; 12.59, 8.76 and 8.76 along c. Over all directions they range from 8.44 to 13.60.", "Debye temperature: 1367 K, from a mean speed of 9.48 km/s, which is over the single crystal's directions and weights the slowest waves most.", "Cahill's model gives 1.80 W/(m K) at 300 K for the conductivity that its lattice would have as a glass, which is roughly the least that it could have.", "Slack's formula gives 120 W/(m K) at 300 K, for 14 atoms in the primitive cell and a Grüneisen parameter of 1.06, which is only guessed from Poisson's ratio, 0.13. No scattering of phonons was calculated."]}, "run_times": {"this_calculation": ["The learned potential PET-OMat, finite-difference Hessian to precondition DFT's relaxation, 4 runs (14 atoms): 11 to 12 s each on 4 vCPUs (AMD EPYC), summing to 45 s.", "VASP, rVV10 relaxation in a fixed cell for the elastic constants, 4 runs (14 atoms, 175 k-points, 3 steps): 98 s to 1.9 min each on 16 vCPUs, summing to 7.3 min.", "Together these used 2.0 vCPU-hours."]}}